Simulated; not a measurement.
{"formula": "Ba2PaSb3", "space_group": "C2/m", "property": "Bader charges", "method": {"name": "r²SCAN+rVV10, with Bader's analysis of the density", "program": "our DFT code", "known_error": "In our tests on over 100 crystals, our DFT code's and VASP's mean charges of an element differed by 0.01 e in the median, and by about 0.3 e at most, in perchlorates, where our DFT code's match a calculation with all the electrons."}, "notes": ["A Bader charge is not an oxidation state: in a salt it's usually smaller, and in an alloy it also counts how the atoms share the space.", "Our own script averages the atoms' charges, and gives any maximum of the density on a bond between two like atoms of a non-metal or metalloid to those atoms.", "The values leave out spin–orbit coupling.", "The remaining notes are on the crystal's structure and ground state.", "Few compounds of Pa have been made, so a missing competing phase is likelier than usual.", "Without spin–orbit coupling, a narrow gap in r²SCAN+rVV10 of a compound of Sb, Te, Hg or Tl can be too wide as well as too narrow."], "values": {"mean_charges_e": {"Ba": 1.3, "Pa": 1.71, "Sb": -1.44}, "mean_basin_volumes_Å3": {"Ba": 30.0, "Pa": 24.7, "Sb": 47.4}}, "structure": {"cell": {"a": 8.158, "b": 14.127, "c": 8.34, "beta": 109.15}, "sites": [["Ba", "2a", 0, 0, 0], ["Ba", "2d", 0, 0.5, 0.5], ["Ba", "4g", 0, 0.3419, 0], ["Pa", "4h", 0, 0.1682, 0.5], ["Sb", "4i", 0.2055, 0, 0.7107], ["Sb", "8j", 0.2447, 0.1825, 0.2844]], "relaxed_in": "r²SCAN+rVV10", "starting_structure": "a calculated one from the Alexandria database"}, "ground_state": {"method": "r²SCAN+rVV10", "program": "our DFT code", "energy_above_hull_meV_per_atom": 0, "magnetic_order": "none"}, "run_times": {"this_property": ["Our DFT code, r²SCAN+rVV10 single point with Bader charges (12 atoms, 100 k-points): 26 s on 16 vCPUs (AMD EPYC)."]}}